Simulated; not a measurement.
{"formula": "Ni5(TeO3)4Br2", "space_group": "C2/c", "property": "orbital make-up of the electronic states", "method": {"name": "r²SCAN+U+rVV10 (U = 2.4 eV on Ni), with Löwdin's projections of the states", "program": "our DFT code", "known_error": "In our tests on eleven compounds of Cr to Ni, VASP's U, which acts on other orbitals than our DFT code's, gave the d states 1 to 9 points more of the valence edge, in one made the lowest empty state another band's, and moved the d states' centre up by up to 0.4 eV and the anion's p down by up to 0.6 in the five where those were compared, while another choice of orbitals often changes a share by 10 to 60% of itself."}, "notes": ["Our DFT code projects the states on free atoms' orbitals, made orthogonal by Löwdin's method, and our own script averages over energy, so counts and shares are approximate.", "A shell's centre is the mean energy of the middle 80% of its filled states, over all its element's atoms, and its marks are the means around their 10% and 90% points. Its count includes its share of the bonds, so a formally empty shell has one too.", "What a shell has below the lowest energy that is counted, as in the 2s bands of N, O and F, is left out, so its count can be short.", "Energies are from the valence-band top, and states are counted down to −12 eV, or −17 for Te 5s. A shell may have gaps between its marks, so its centre is a mean and needn't be a level. Weight in a distant band can pull a mark far out, and the centre too.", "The U lowers the filled states of the shell that it acts on and raises the empty ones, so these figures depend on its size.", "The shares of the highest filled and the lowest empty state are means over any states that are degenerate with them. Those within 0.3 eV can differ, since a flatter band nearby can outweigh that state.", "The rest of the states lies in shells that aren't named, such as most elements' outer s, or in no orbital, as between the atoms. Most metals' empty p shells aren't projected on, so their neighbours' counts and shares take in part of that weight.", "These states are calculated without spin–orbit coupling, which would split Br 4p and Te 5p.", "The remaining notes are on the crystal's structure and ground state.", "In our tests on oxides of divalent Mn or Ni, the gap in r²SCAN with a U was mostly too narrow, by up to 1.8 eV.", "r²SCAN+U+rVV10 can choose the wrong magnetic order, or give one to a crystal that really has none."], "structure": {"cell": {"a": 20.033, "b": 5.234, "c": 16.198, "beta": 124.44}, "sites": [["Ni", "4e", 0, 0.2455, 0.25], ["Ni", "8f", 0.0095, 0.2184, 0.6225], ["Ni", "8f", 0.0859, 0.2152, 0.4701], ["Te", "8f", 0.1225, 0.3182, 0.1361], ["Te", "8f", 0.1449, 0.2853, 0.8794], ["Br", "8f", 0.2382, 0.3002, 0.5994], ["O", "8f", 0.0398, 0.1681, 0.1443], ["O", "8f", 0.0631, 0.4958, 0.3687], ["O", "8f", 0.0686, 0.379, 0.5685], ["O", "8f", 0.0753, 0.007, 0.8538], ["O", "8f", 0.0914, 0.1454, 0.017], ["O", "8f", 0.113, 0.3362, 0.7495]], "relaxed_in": "r²SCAN+U+rVV10 (U = 2.4 eV on Ni)", "starting_structure": "a measured one from the Crystallography Open Database"}, "values": {"filled_shells": {"Ni 3d": {"electrons_per_atom": 8.2, "centre_eV": -2.89, "lower_mark_eV": -5.5, "upper_mark_eV": -1.1}, "Te 5s": {"electrons_per_atom": 1.4, "centre_eV": -8.56, "lower_mark_eV": -10.5, "upper_mark_eV": -1.7}, "Te 5p": {"electrons_per_atom": 1.9, "centre_eV": -4.48, "lower_mark_eV": -6.5, "upper_mark_eV": -1.4}, "Br 4p": {"electrons_per_atom": 5.6, "centre_eV": -1.47, "lower_mark_eV": -3.5, "upper_mark_eV": -0.4}, "O 2p": {"electrons_per_atom": 5.1, "centre_eV": -3.29, "lower_mark_eV": -6.6, "upper_mark_eV": -0.9}}, "shares_within_0.3_eV_of_the_valence_band_top_percent": {"O 2p": 45, "Br 4p": 31, "Ni 3d": 13, "Te 5p": 4, "Te 5s": 4, "the rest": 2}, "shares_within_0.3_eV_of_the_conduction_band_bottom_percent": {"Ni 3d": 63, "Te 5p": 19, "O 2p": 8, "Br 4p": 1, "the rest": 8}, "shares_of_the_highest_filled_state_percent": {"Br 4p": 44, "O 2p": 31, "Ni 3d": 10, "Te 5s": 7, "Te 5p": 6, "the rest": 1}, "shares_of_the_lowest_empty_state_percent": {"Ni 3d": 74, "Te 5p": 12, "O 2p": 7, "the rest": 6}}, "ground_state": {"method": "r²SCAN+U+rVV10", "program": "our DFT code", "energy_above_hull_meV_per_atom": 5, "magnetic_order": "antiferromagnetic"}, "run_times": {"this_property": ["Our DFT code, r²SCAN+U+rVV10 single point with density of states (46 atoms, 5×5×5 k-mesh, 11×11×11 k-mesh for the density of states, spin-polarised): 2.0 h on 16 vCPUs (Intel Xeon)."]}}